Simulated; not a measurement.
{"formula": "TiAuGa", "space_group": "Immm", "property": "electric field gradients and quadrupole couplings", "method": {"name": "r²SCAN", "program": "dft", "known_error": "These runs use the DFT code's usual PAW data, as the ground state did."}, "notes": ["The gradients are for atoms at rest. Vzz is the tensor's principal value of largest size. A coupling is the size of eQVzz/h, for the isotope's tabulated quadrupole moment Q (Stone, IAEA, INDC(NDS)-0833, 2021).", "Spin–orbit coupling is left out, which can move the gradients at and beside Au. In our tests it moved some heavy elements' by next to nothing, and Bi's in Bi₂Se₃ by over half.", "The gradients are those of the magnetic state, whose order, uneven filling of the orbitals or slight distortion can give a site a gradient or an asymmetry that the structure's symmetry forbids. Where it makes a site's atoms differ, the largest is given. An NQR line leaves out the hyperfine field of that order, which would split it.", "The remaining notes are on the crystal's structure and ground state.", "r²SCAN can give a metal moments that are too large, or that the real one lacks, and can choose the wrong order."], "caution": "Some of these results are doubtful; see the notes after them.", "structure": {"cell": {"a": 4.372, "b": 5.833, "c": 7.697}, "sites": [["Ti", "4g", 0, 0.2547, 0], ["Au", "4i", 0, 0, 0.326], ["Ga", "4j", 0.5, 0, 0.1618]], "relaxed_in": "r²SCAN", "starting_structure": "a calculated one from the Alexandria database"}, "values": {"sites": {"Ti": {"Vzz_1e21_V_per_m2": -4.72, "asymmetry": 0.12, "isotope": "49Ti", "quadrupole_coupling_size_MHz": 28.2, "highest_NQR_line_MHz": 6.03}, "Au": {"Vzz_1e21_V_per_m2": 15.9, "asymmetry": 0.41, "Vzz_axis": "along b", "isotope": "197Au", "quadrupole_coupling_size_MHz": 210, "highest_NQR_line_MHz": 108}, "Ga": {"Vzz_1e21_V_per_m2": 8.6, "asymmetry": 0.42, "isotope": "69Ga", "quadrupole_coupling_size_MHz": 35.5, "highest_NQR_line_MHz": 18.3}}}, "ground_state": {"method": "r²SCAN", "program": "dft", "energy_above_hull_meV_per_atom": 31, "magnetic_order": "antiferromagnetic"}, "notes_on_the_results": {"notes": ["By Löwdin's projections in the DFT code, Au's d orbitals hold 9.53 electrons, and dxy + dx²−y² − (dxz + dyz)/2 − dz² is −0.06, with z along the axis of Vzz. These counts move charge from anions to cations, so they compare only between sites with like neighbours, and to about 0.03 electron. A positive imbalance makes Vzz more positive, but uneven p orbitals, which aren't counted, often outweigh it.", "The gradient at Au is less sure than the known error says. Those of linear gold(I) were 11 to 38% too small, and those of square-planar gold(III) up to 1.9 mm/s off, most of all where the measured one is near zero.", "At Ti and Ga, a coarser mesh of k-points may change the gradient by up to a quarter, or by 0.04 × 10²¹ V/m² where it is small.", "The remaining notes are on the crystal's structure and ground state.", "The crystal lies 31 meV per atom above another structure of this formula, one from our own calculations in space group P6_3mc.", "In its magnetic order, a distortion strains the crystal by up to 0.2% and shifts atoms by up to 0.01 Å, which is averaged out in the structure that is given."]}, "run_times": {"this_property": ["r²SCAN single point with electric field gradients (12 atoms, 980 k-points, spin-polarised): 2.0 min on 16 vCPUs (Intel Xeon).", "r²SCAN single point with electric field gradients on a coarser k-mesh as a check (12 atoms, 480 k-points, spin-polarised): 44 s on 16 vCPUs (Intel Xeon).", "r²SCAN single point (12 atoms, 504 k-points, spin-polarised): 27 s on 16 vCPUs (AMD EPYC).", "Together these used 51 vCPU-minutes."]}}